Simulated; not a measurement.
{"formula": "Cs4U3Si4O17", "space_group": "Cm", "property": "electronic permittivity and Born charges", "method": {"name": "HSE06 perturbation theory, with the ions held, on the structure from r²SCAN+U (U = 1 eV on uranium), in its magnetic order", "program": "dft", "known_error": "In our tests of HSE06 on 15 magnetic insulators, beside four in which it gave no value or didn't finish, the electronic permittivity was typically 6% from the measured one, and no crystal's mean error was much over 10%, except in two compounds of Eu, whose values were 20 and 51% too high."}, "notes": ["The indices and the reflectance, at normal incidence, hold well below the gap and above the vibrations, and the polarisability is by Clausius and Mossotti's relation. A single permittivity is a mean over directions, and the single index and the reflectance follow from the mean electronic permittivity. The principal indices are listed lowest first, and the birefringence is their spread.", "Tensors have x along a and y in the plane of a and b, and a Born tensor is that of the atom at its site's listed position, with a row for each direction of the field. An element's sites are numbered in the structure's order.", "The structure's stability wasn't tested in HSE06.", "The values leave out spin–orbit coupling.", "The remaining notes are on the crystal's structure and ground state.", "The ground state's moments on uranium are the spins alone, without the orbital moments that spin–orbit coupling brings. The real moments on uranium, and their order, may be quite different, or they may vanish.", "In our tests on UO₂, CeO₂ and CeF₃, the gap in r²SCAN+U was about 1 to 3 eV too narrow (against the measured gaps in Chen and Kaltsoyannis, J. Phys. Chem. C 126, 11426, 2022; Lukens et al., Chemical Science, 2023; and Itoh et al., Journal of Luminescence, 2009).", "With spin–orbit coupling a gap in r²SCAN+U is usually too narrow, so it needn't be nearer the real one than the gap without.", "r²SCAN+U can choose the wrong magnetic order, or give one to a crystal that really has none.", "With a U, an order of the f orbitals can distort a crystal far more than it really does."], "caution": "Some of these results are doubtful; see the notes after them.", "structure": {"cell": {"a": 11.616, "b": 7.567, "c": 11.966, "beta": 107.44}, "sites": [["Cs", "2a", 0, 0, 0], ["Cs", "2a", 0.0304, 0, 0.5941], ["Cs", "2a", 0.3283, 0, 0.4366], ["Cs", "2a", 0.3634, 0, 0.0348], ["U", "2a", 0.6297, 0, 0.8283], ["U", "2a", 0.6808, 0, 0.5176], ["U", "2a", 0.7306, 0, 0.204], ["Si", "4b", 0.019, 0.2068, 0.2846], ["Si", "4b", 0.3406, 0.2058, 0.7505], ["O", "2a", 0.0639, 0, 0.3053], ["O", "2a", 0.2934, 0, 0.7332], ["O", "2a", 0.587, 0, 0.6443], ["O", "2a", 0.6737, 0, 0.003], ["O", "2a", 0.7751, 0, 0.4028], ["O", "4b", 0.0564, 0.2982, 0.4136], ["O", "4b", 0.0893, 0.2963, 0.2003], ["O", "4b", 0.2721, 0.2998, 0.8352], ["O", "4b", 0.3034, 0.2957, 0.6217], ["O", "4b", 0.3742, 0.2915, 0.2213], ["O", "4b", 0.4858, 0.2043, 0.813]], "relaxed_in": "r²SCAN+U (U = 1 eV on uranium)", "starting_structure": "a measured one from the Crystallography Open Database"}, "values": {"electronic_permittivity": 3.02, "refractive_index": 1.74, "principal_refractive_indices": [1.686, 1.726, 1.803], "birefringence": 0.118, "reflectance_below_the_gap": 0.073, "electronic_polarisability_Å3_per_formula_unit": 48.3, "electronic_permittivity_tensor": [[3.0, 0, -0.07], [0, 2.84, 0], [-0.07, 0, 3.23]], "born_charges_e": [{"site": "Cs1", "mean": 1.37, "tensor": [[1.12, 0, 0.07], [0, 1.43, 0], [0.09, 0, 1.56]]}, {"site": "Cs2", "mean": 1.34, "tensor": [[1.53, 0, 0.08], [0, 1.32, 0], [0.05, 0, 1.17]]}, {"site": "Cs3", "mean": 1.35, "tensor": [[1.51, 0, 0.04], [0, 1.34, 0], [0.06, 0, 1.19]]}, {"site": "Cs4", "mean": 1.37, "tensor": [[1.12, 0, 0.06], [0, 1.42, 0], [0.06, 0, 1.58]]}, {"site": "U1", "mean": 5.92, "tensor": [[5.92, 0, -0.78], [0, 4.59, 0], [-0.22, 0, 7.23]]}, {"site": "U2", "mean": 5.64, "tensor": [[5.32, 0, -0.4], [0, 4.87, 0], [-1.1, 0, 6.72]]}, {"site": "U3", "mean": 5.34, "tensor": [[5.7, 0, -0.51], [0, 4.46, 0], [-0.08, 0, 5.87]]}, {"site": "Si1", "mean": 3.53, "tensor": [[3.53, 0.39, 0.29], [0.6, 3.62, 0.36], [0.05, 0.17, 3.45]]}, {"site": "Si2", "mean": 3.57, "tensor": [[3.69, -0.44, 0.27], [-0.71, 3.66, -0.37], [0.06, -0.18, 3.36]]}, {"site": "O1", "mean": -2.0, "tensor": [[-1.47, 0, -0.22], [0, -3.21, 0], [-0.16, 0, -1.33]]}, {"site": "O2", "mean": -1.99, "tensor": [[-1.5, 0, -0.22], [0, -3.19, 0], [-0.16, 0, -1.29]]}, {"site": "O3", "mean": -2.47, "tensor": [[-1.93, 0, 1.65], [0, -0.76, 0], [1.69, 0, -4.71]]}, {"site": "O4", "mean": -2.57, "tensor": [[-0.98, 0, 0.45], [0, -0.81, 0], [0.21, 0, -5.91]]}, {"site": "O5", "mean": -2.29, "tensor": [[-2.18, 0, 1.44], [0, -0.85, 0], [1.56, 0, -3.86]]}, {"site": "O6", "mean": -2.07, "tensor": [[-1.59, -0.56, -0.52], [-0.59, -2.2, -1.1], [-0.43, -0.99, -2.43]]}, {"site": "O7", "mean": -2.11, "tensor": [[-2.52, -1.1, 0.27], [-1.21, -2.13, 0.18], [0.36, 0.24, -1.67]]}, {"site": "O8", "mean": -2.09, "tensor": [[-2.57, 1.16, 0.27], [1.3, -2.19, -0.2], [0.34, -0.25, -1.51]]}, {"site": "O9", "mean": -2.05, "tensor": [[-1.56, 0.51, -0.47], [0.59, -2.2, 1.09], [-0.42, 1.0, -2.39]]}, {"site": "O10", "mean": -2.15, "tensor": [[-2.98, 1.03, -0.46], [0.98, -1.92, 0.18], [-0.47, 0.12, -1.53]]}, {"site": "O11", "mean": -2.15, "tensor": [[-3.09, 1.09, -0.47], [1.09, -1.95, 0.19], [-0.49, 0.16, -1.4]]}]}, "ground_state": {"method": "r²SCAN+U", "program": "dft", "energy_above_hull_meV_per_atom": 0, "magnetic_order": "ferromagnetic", "kind_of_order_is_decided_in_this_method": false}, "notes_on_the_results": {"notes": ["Where the gap without exact exchange is narrow or closed, as it is here, HSE06's electronic permittivity can be far off.", "The remaining notes are on the crystal's structure and ground state.", "The crystal's relaxation began in space group C2/m with 28 atoms in the primitive cell, and didn't keep that symmetry.", "The magnetic order is undecided, since an order that lay near or below parallel spins in rougher runs has no final run on this structure."]}, "run_times": {"this_property": ["HSE06 single point (28 atoms, 18 k-points, spin-polarised): 13 min on 16 vCPUs (AMD EPYC).", "HSE06 DFPT permittivity and Born charges with their ground state (28 atoms, 18 k-points, spin-polarised): 2.9 h on 32 vCPUs (Intel Xeon).", "Together these used 96 vCPU-hours."]}}